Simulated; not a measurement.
{"formula": "TlLa(SO3)2", "space_group": "C2/c", "property": "orbital make-up of the electronic states", "method": {"name": "r²SCAN, with Löwdin's projections of the states", "program": "our DFT code", "known_error": "In our tests on 61 crystals, our DFT code and VASP agreed within 0.05 eV on a centre and 1 point on a share nine times in ten, but another choice of orbitals often changes a share by 10 to 60% of itself, and typically moves a centre by 0.1 eV, or by 0.3 for an early metal's d and 0.7 for a metal's p."}, "notes": ["Our DFT code projects the states on free atoms' orbitals, made orthogonal by Löwdin's method, and our own script averages over energy, so counts and shares are approximate.", "A shell's centre is the mean energy of the middle 80% of its filled states, over all its element's atoms, and its marks are the means around their 10% and 90% points. Its count includes its share of the bonds, so a formally empty shell has one too.", "What a shell has below the lowest energy that is counted, as in the 2s bands of N, O and F, is left out, so its count can be short.", "Energies are from the valence-band top, and states are counted down to −12 eV, or −17 for Tl 6s. A shell may have gaps between its marks, so its centre is a mean and needn't be a level. Weight in a distant band can pull a mark far out, and the centre too.", "The shares of the highest filled and the lowest empty state are means over any states that are degenerate with them. Those within 0.3 eV can differ, since a flatter band nearby can outweigh that state.", "The rest of the states lies in shells that aren't named, such as most elements' outer s, or in no orbital, as between the atoms. Most metals' empty p shells aren't projected on, so their neighbours' counts and shares take in part of that weight.", "The d shell of La is wide enough to take in part of the neighbours' states, so its weight in the filled states can be too high.", "The f shell of La is empty in the free atom, so its count is mixed in from other states, and its weight in the filled states depends much on the projection.", "r²SCAN puts the empty f levels of La too low, so their share of the lowest empty states can be too high.", "These states are calculated without spin–orbit coupling, which would split Tl 6p.", "The remaining notes are on the crystal's structure and ground state.", "The gap in r²SCAN is typically 20 to 30% too narrow, by our tests.", "With spin–orbit coupling a gap in r²SCAN is usually too narrow, so it needn't be nearer the real one than the gap without."], "structure": {"cell": {"a": 9.139, "b": 10.106, "c": 8.314, "beta": 116.07}, "sites": [["Tl", "4e", 0, 0.1432, 0.25], ["La", "4e", 0, 0.55, 0.25], ["S", "8f", 0.2118, 0.1253, 0.7712], ["O", "8f", 0.1127, 0.3976, 0.0773], ["O", "8f", 0.189, 0.2743, 0.7599], ["O", "8f", 0.2374, 0.0836, 0.6083]], "relaxed_in": "r²SCAN", "starting_structure": "a calculated one from the Alexandria database"}, "values": {"filled_shells": {"Tl 6s": {"electrons_per_atom": 1.9, "centre_eV": -3.32, "lower_mark_eV": -5.3, "upper_mark_eV": -0.9}, "Tl 6p": {"electrons_per_atom": 0.6, "centre_eV": -2.61, "lower_mark_eV": -7.2, "upper_mark_eV": -0.5}, "La 5d": {"electrons_per_atom": 1.1, "centre_eV": -4.44, "lower_mark_eV": -8.1, "upper_mark_eV": -1.7}, "La 4f": {"electrons_per_atom": 0.2, "centre_eV": -3.19, "lower_mark_eV": -7.0, "upper_mark_eV": -1.2}, "S 3p": {"electrons_per_atom": 2.1, "centre_eV": -5.63, "lower_mark_eV": -7.3, "upper_mark_eV": -0.6}, "O 2p": {"electrons_per_atom": 4.8, "centre_eV": -3.71, "lower_mark_eV": -7.2, "upper_mark_eV": -1.4}}, "shares_within_0.3_eV_of_the_valence_band_top_percent": {"O 2p": 53, "S 3p": 17, "Tl 6s": 11, "Tl 6p": 2, "La 5d": 1, "the rest": 16}, "shares_within_0.3_eV_of_the_conduction_band_bottom_percent": {"La 4f": 69, "Tl 6p": 17, "S 3p": 4, "La 5d": 4, "O 2p": 3, "the rest": 4}, "shares_of_the_highest_filled_state_percent": {"O 2p": 53, "Tl 6s": 17, "S 3p": 14, "the rest": 15}, "shares_of_the_lowest_empty_state_percent": {"La 4f": 43, "Tl 6p": 35, "La 5d": 5, "S 3p": 5, "O 2p": 4, "the rest": 9}}, "ground_state": {"method": "r²SCAN", "program": "our DFT code", "energy_above_hull_meV_per_atom": 100, "magnetic_order": "none"}, "run_times": {"this_property": ["Our DFT code, r²SCAN single point with density of states (20 atoms, 4×4×4 k-mesh, 648-point k-mesh for the density of states): 47 s on 16 vCPUs (Intel Xeon)."]}}